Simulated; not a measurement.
{"formula": "ZnInGaO4", "space_group": "R3m", "property": "point defect", "of": {"defect": "Ta on In's site"}, "method": {"name": "r²SCAN supercell at one k-point, searched from several starting structures in PBEsol, corrected for its size, and set against HSE06's band edges, with the energies of the states that are stable or nearly so from a larger supercell of 175 atoms", "program": "VASP 6.6.1, with our DFT code for the band edges and the permittivity, and pydefect 0.10.1 for the correction", "known_error": "Twenty-nine levels of Ti to Cu, nearly all in tetrahedral semiconductors, were 0.2 eV from measured ones on average, but both in gaps of over 3.5 eV were 0.8 too high; formation energies were 0.5 eV off for Schottky and Frenkel pairs, nearly all in halides, and a like calculation of neutral oxygen vacancies was 0.8 eV off; those tests had no larger supercell and no 4d or 5d guest."}, "notes": ["Charges from +2 to 0 were calculated, in a supercell of 63 atoms whose images lie 9.9 Å apart. There, at one mean-value k-point, away from Γ, VASP relaxed twelve defect structures with PBEsol, and then, with r²SCAN, the best at each charge that the defect held. A relaxation stops, often at its first step in the second functional, once it is predicted to gain under 4 meV more in the first or 8 meV in the second, and that gain is counted. One that runs out of steps may have up to 50 meV left. The size correction (after Kumagai and Oba) uses a static permittivity of 9.4 to 13.0 by axis.", "Each charge's spin was chosen at a k-point that splits degenerate levels, and in PBEsol unless another came close there, so a higher one may be the true one. Only the nearest neighbours are listed, so longer bonds may be left out. HSE06 often makes so wide a gap too narrow, by a few tenths of an eV or, in the widest, by over 2 eV, so levels may lie further from one edge or both than is given, and one just inside the true gap may be missed. The edges' error also passes into the formation energies of charged states, and of those with a shallow or localised carrier.", "Spin–orbit coupling is left out, though it is strong in the 5d shell of Ta, so any level or spin that involves that shell is less sure.", "The remaining notes are on the crystal's structure and ground state.", "The gap of an oxide of Zn, Cd, In or tetravalent Sn in r²SCAN is often half the real one."], "caution": "Some of these results are doubtful; see the notes after them.", "structure": {"cell": {"a": 3.311, "c": 25.764}, "sites": [["Zn", "3a", 0, 0, 0], ["In", "3a", 0, 0, 0.2157], ["Ga", "3a", 0, 0, 0.4316], ["O", "3a", 0, 0, 0.0977], ["O", "3a", 0, 0, 0.3553], ["O", "3a", 0, 0, 0.5074], ["O", "3a", 0, 0, 0.9235]], "relaxed_in": "r²SCAN", "starting_structure": "a calculated one from the Materials Project"}, "values": {"host_band_gap_eV": 3.01, "stable_charges": [2, 1, 0], "further_charges_may_be_stable": true, "transition_levels": [{"charges": "+2/+1", "above_valence_band_eV": 2.9, "below_conduction_band_eV": 0.11, "kind": "shallow donor"}, {"charges": "+1/0", "above_valence_band_eV": 2.98, "below_conduction_band_eV": 0.03, "kind": "shallow donor"}], "formation_energy_with_fermi_level_at_valence_band_top_eV": {"+2": -4.41, "+1": -1.51, "0": 1.47}, "formation_energy_with_fermi_level_in_mid_gap_eV": -1.4, "growth_for_these_energies": {"favours_the_defect": "most", "chemical_potentials_from_elements_at_0_K_eV": {"Ta": -3.5, "In": -0.03}, "in_equilibrium_with": ["the phases into which the crystal would decompose, in its place", "solid In₂O₃ from the Materials Project", "solid InO from Alexandria", "solid InTaO₄ from the Materials Project"]}}, "ground_state": {"method": "r²SCAN", "program": "our DFT code", "energy_above_hull_meV_per_atom": 22, "magnetic_order": "none"}, "notes_on_the_results": {"notes": ["Aligned by the mean electrostatic potential, HSE06's valence-band top lies 0.96 eV below r²SCAN's, and its conduction-band bottom 0.29 eV above r²SCAN's, whose gap is 1.76 eV with the supercell's settings. Unless it is said below, a deep level stays put while those edges move, so its depth changes by that edge's shift.", "With r²SCAN, VASP also relaxed the states that are stable or nearly so in a larger supercell, of 175 atoms whose images lie 12.8 Å apart, and corrected them likewise. That changed their energies by 0.00 eV at +2. The results include those changes, while the structures and any other state's energy are the first cell's. Counting from the valence-band top, the first cell alone gave (+2/+1) shallow, about 0.11 eV from the conduction-band bottom by a hydrogen-like model; (+1/0) shallow, about 0.029 eV from the conduction-band bottom by a hydrogen-like model.", "The level (+2/+1) is shallow: no deeper state of its electron was found by a search that began in PBEsol, and a hydrogen-like model with a calculated band mass of 0.23 free-electron masses binds it by roughly 0.11 eV. The level (+1/0) is shallow: no deeper state of its electron was found by a search that began in PBEsol, and a hydrogen-like model with a calculated band mass of 0.23 free-electron masses binds it by roughly 0.029 eV.", "At a charge of +2, it has 6 O at 2.00 to 2.06 Å, where In had 6 O at 2.19 Å.", "These energies put the crystal 22 meV per atom above its competing phases of other formulas, which is within the functional's error, so it is taken as level with them, which narrows the chemical potentials' range or fixes them.", "Where Ta has a partly filled d or f shell, its levels are less sure, since r²SCAN misplaces such a shell. No run was made at a negative charge, since the search stops where PBEsol shows no level of the defect's own for more electrons, so such a state isn't ruled out.", "O₂ is taken as no richer than at 1000 K and 1 bar, and all else is at 0 K. With the Fermi level less than 2.20 eV above the valence-band top its energy is below zero, so it would form until it had pushed the Fermi level back.", "The functionals r²SCAN, HSE06 and DD-RSH-CAM agree that this defect can turn positive (a donor level), and that it is stable at a charge of +2, +1 and 0. A level counts here however deep it is, and needn't dope the crystal. Further charges may be stable in each. Of the levels that can be compared, (+2/+1) differs most: r²SCAN, HSE06 and DD-RSH-CAM make it shallow by the same hydrogen-like model, and differ by 2% of the gap. These results aren't independent: each hybrid starts from r²SCAN's structures and spins and tries no other charge, and r²SCAN takes HSE06's band edges.", "Across a series of dopants on In's site in this crystal, r²SCAN, HSE06 and DD-RSH-CAM only partly agree on the trend of the levels that all three give as values. Among 10 dopants, 23 pairs of those levels have the same charges and lie at least 5% of the gap apart in some functional, and all three put 18 of these pairs in the same order. That leaves out any level that one of them doesn't settle, on which they may agree less. On whether a dopant can turn positive, negative, both or neither anywhere in the gap, they agree for 10 of the 11 whose stable charges all three give."]}, "run_times": {"this_property": ["Our DFT code, r²SCAN single point (7 atoms, 121 k-points): 4 s on 4 vCPUs (AMD EPYC).", "Our DFT code, HSE06 single point with band energies (7 atoms, 121 k-points, bands at 3 k-points): 31 s on 16 vCPUs (AMD EPYC).", "Our DFT code, r²SCAN single point with band energies (7 atoms, 432 k-points, bands at 4 k-points): 5 s on 4 vCPUs (AMD EPYC).", "Our DFT code, r²SCAN DFPT Γ-point phonons, permittivity and Born charges with their ground state (7 atoms, 256 k-points, further k-points of its own for the field's response): 15 s on 16 vCPUs (AMD EPYC).", "pydefect, finite-size charge corrections, 8 runs: 2 s each on 4 vCPUs, summing to 16 s.", "Its runs, timed or not, include those on the perfect crystal, and any on an element, but not those behind its hull of competing phases."]}}